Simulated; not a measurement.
{"formula": "Cu2AuAlSe4", "space_group": "I-42m", "property": "plasma frequency and Fermi velocity", "method": {"name": "r²SCAN", "program": "The DFT code and BoltzTraP2 26.3.1", "known_error": "In our tests on 28 metals, its plasma frequencies missed the measured ones by 13% in the median and were mostly too high, most of all in the magnets Fe and FeSn, at 1.7 and 2.6 times the measured."}, "notes": ["BoltzTraP2 interpolated the bands from 114 irreducible k-points. The sums over the Fermi surface are at 300 K, without spin–orbit coupling. The plasma frequency is Drude's, unscreened. All electrons are taken to have one mean free path λ, which isn't calculated. Correlations that make electrons heavier are left out."], "structure": {"cell": {"a": 5.673, "c": 11.023}, "sites": [["Cu", "4d", 0, 0.5, 0.25], ["Au", "2a", 0, 0, 0], ["Al", "2b", 0, 0, 0.5], ["Se", "8i", 0.2377, 0.2377, 0.3677]], "relaxed_in": "r²SCAN", "starting_structure": "a calculated one from the Alexandria database"}, "values": {"plasma_frequency_eV": 2.94, "rms_fermi_velocity_1e5_m_per_s": 2.95, "resistivity_times_mean_free_path_1e-16_ohm_m2": 19.9, "lowest_plasma_frequency_eV": 2.9, "highest_plasma_frequency_eV": 2.95, "resistivity_times_mean_free_path_along_best_axis_1e-16_ohm_m2": 19.2, "resistivity_times_mean_free_path_along_worst_axis_1e-16_ohm_m2": 21.4}, "ground_state": {"method": "r²SCAN", "program": "dft", "energy_above_hull_meV_per_atom": 79, "magnetic_order": "none"}, "notes_on_the_results": {"notes": ["The plasma frequency is 2.95 eV in the ab plane and 2.90 along c, with a root mean square of 2.94. On their own k-mesh, these sums have 0.84 states per eV and atom at the Fermi level.", "The resistivity times λ is 19.2 × 10⁻¹⁶ Ω m² in the ab plane and 21.4 along c, with a harmonic mean of 19.9."]}, "run_times": {"this_property": ["r²SCAN single point with band energies, 2 runs (8 atoms, 245 k-points): 20 s (bands at 50 k-points) and 28 s (bands at 114 k-points) on 4 vCPUs (AMD EPYC).", "r²SCAN single point with band energies (8 atoms, 245 k-points, bands at 320 k-points): 24 s on 16 vCPUs (AMD EPYC).", "BoltzTraP2, band interpolation and Boltzmann transport, 2 runs (8 atoms, 4 bands): 3 s (50 irreducible k-points) and 3 s (114 irreducible k-points) on 4 vCPUs (AMD EPYC).", "Together these used 10 vCPU-minutes."]}}